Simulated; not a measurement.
{"formula": "BaPd2AuP", "space_group": "P4/nmm", "property": "electric field gradients and quadrupole couplings", "method": {"name": "r²SCAN", "program": "dft", "known_error": "These runs use's own PAW data, which differ from the ground state's."}, "notes": ["The gradients are for atoms at rest. Vzz is the tensor's principal value of largest size. A coupling is the size of eQVzz/h, for the isotope's tabulated quadrupole moment Q (Stone, IAEA, INDC(NDS)-0833, 2021).", "Spin–orbit coupling is left out, which can move the gradients at and beside Au. In our tests it moved some heavy elements' by next to nothing, and Bi's in Bi₂Se₃ by over half."], "caution": "Some of these results are doubtful; see the notes after them.", "values": {"sites": {"Ba": {"Vzz_1e21_V_per_m2": -5.39, "asymmetry": 0.0, "isotope": "137Ba", "quadrupole_coupling_size_MHz": 30.7, "highest_NQR_line_MHz": 15.4}, "Pd": {"Vzz_1e21_V_per_m2": null}, "Au": {"Vzz_1e21_V_per_m2": -29.4, "asymmetry": 0.0, "Vzz_axis": "along c (towards a neighbouring P)", "isotope": "197Au", "quadrupole_coupling_size_MHz": 389, "highest_NQR_line_MHz": 194}, "P": {"Vzz_1e21_V_per_m2": 7.22, "asymmetry": 0.0}}}, "structure": {"origin_choice": 2, "cell": {"a": 6.217, "c": 5.346}, "sites": [["Ba", "2a", 0.75, 0.25, 0], ["Pd", "4e", 0, 0, 0.5], ["Au", "2c", 0.25, 0.25, 0.1578], ["P", "2c", 0.25, 0.25, 0.6966]], "relaxed_in": "r²SCAN", "starting_structure": "a calculated one, made by putting other elements into a structure from the Materials Project or the Crystallography Open Database and relaxing it with the learned potential PET-OMat"}, "ground_state": {"method": "r²SCAN", "program": "dft", "energy_above_hull_meV_per_atom": 25, "magnetic_order": "none"}, "notes_on_the_results": {"notes": ["In 10²¹ V/m², Vzz comes out as +8.67 (asymmetry 0.96) at Pd. That isn't given as a value, since it's what is left of large parts that cancel, on which our codes have disagreed.", "By Löwdin's projections in the DFT code, Au's d orbitals hold 9.65 electrons, and dxy + dx²−y² − (dxz + dyz)/2 − dz² is +0.08, with z along the axis of Vzz. These counts move charge from anions to cations, so they compare only between sites with like neighbours, and to about 0.03 electron. A positive imbalance makes Vzz more positive, but uneven p orbitals, which aren't counted, often outweigh it.", "The gradient at Au is less sure than the known error says. Those of linear gold(I) were 11 to 38% too small, and those of square-planar gold(III) up to 1.9 mm/s off, most of all where the measured one is near zero.", "At Ba and P, a coarser mesh of k-points may change the gradient by up to a quarter, or by 0.04 × 10²¹ V/m² where it is small.", "Where the asymmetry is near 1, Vzz's sign and axis say little."]}, "run_times": {"this_property": ["r²SCAN single point with electric field gradients (10 atoms, 1,936 k-points): 2.1 min on 4 vCPUs (Intel Xeon).", "r²SCAN single point with electric field gradients on a coarser k-mesh as a check (10 atoms, 896 k-points): 52 s on 4 vCPUs (Intel Xeon).", "r²SCAN single point (10 atoms, 432 k-points): 28 s on 4 vCPUs (AMD EPYC).", "Together these used 14 vCPU-minutes."]}}